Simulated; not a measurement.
{"formula": "ScAg3", "space_group": "Pm-3n", "property": "electric field gradients and quadrupole couplings", "method": {"name": "r²SCAN", "program": "dft", "known_error": "In our tests on 74 crystals, 83 quadrupole couplings of various elements lay typically 10% from the measured ones, and within 25% four times in five, though small ones can be far off."}, "notes": ["The gradients are for atoms at rest. Vzz is the tensor's principal value of largest size."], "structure": {"cell": {"a": 5.258}, "sites": [["Sc", "2a", 0, 0, 0], ["Ag", "6c", 0.25, 0, 0.5]], "relaxed_in": "r²SCAN", "starting_structure": "a calculated one from the Alexandria database"}, "values": {"sites": {"Sc": {"Vzz_1e21_V_per_m2": 0.0}, "Ag": {"Vzz_1e21_V_per_m2": -6.77, "asymmetry": 0.0, "Vzz_axis": "along ⟨100⟩ (towards a neighbouring Ag)"}}}, "ground_state": {"method": "r²SCAN", "program": "dft", "energy_above_hull_meV_per_atom": 37, "magnetic_order": "none"}, "notes_on_the_results": {"notes": ["Among the atoms of Ag, Vzz lies along 3 different directions.", "By Löwdin's projections, Ag's d orbitals hold 9.79 electrons, and dxy + dx²−y² − (dxz + dyz)/2 − dz² is +0.01, with z along the axis of Vzz. These counts move charge from anions to cations, so they compare only between sites with like neighbours, and to about 0.03 electron. A positive imbalance makes Vzz more positive, but uneven p orbitals, which aren't counted, often outweigh it.", "The remaining notes are on the crystal's structure and ground state.", "Another structure of this formula, one from OQMD in space group Pmmn, lies 19 meV per atom below the crystal."]}, "run_times": {"this_property": ["r²SCAN single point with electric field gradients, 2 runs (8 atoms): 13 s (1,372 k-points) and 20 s (2,916 k-points) on 4 vCPUs (Intel Xeon).", "r²SCAN single point (8 atoms, 686 k-points): 19 s on 4 vCPUs (Intel Xeon).", "Together these used 3.5 vCPU-minutes."]}}